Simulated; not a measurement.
{"step": "Si2H6* + F* → SiH3SiH2* + HF*", "face": "Mo₅Si₃(110)", "about": "Part of a network of reactions for the thermal atomic layer deposition of Mo5Si3 on itself. The slab was cut from the crystal at rev-vdW-DF2's lattice (a = 9.661, c = 4.905 Å), and is 6.8 Å thick, with its lowest 39% of atoms held and Si outermost. In rev-vdW-DF2 it had the lowest surface energy of 18 endings of 3 low-index faces that aren't polar, each in its smallest cell, at chemical potentials midway between those of the film's equilibria with its two neighbouring solids. In rev-vdW-DF2's tests of this slab with Cl, CO and an adatom, a finer k-mesh than the energies' moved an energy of adsorption by up to 0.01 eV (0.7%), a wider cell (where the site was the same) by 0.010 eV (0.5%), and more held layers by 0.11 eV (5.8%), where the percentages are of those energies' mean size.", "method": "Plane-wave PAW DFT in our DFT code. rev-vdW-DF2 made the structures and vibrations, from starts that learned potentials proposed, and r²SCAN+rVV10, optB88-vdW and RPBE are single points on those structures. optB88-vdW is close kin to rev-vdW-DF2, so their agreement shows little, and RPBE has no dispersion, so it binds large fragments too weakly. A star marks what is adsorbed. Each fragment is alone in its cell on a clean face, where a film that grows is crowded and rough. Energies are electronic, with no zero-point energy unless they say so. The slab is Mo30Si24, with its lowest 21 atoms held, in a cell of 1.01 nm² by 25 Å, with a dipole correction. Its k-mesh is 2×2 shifted for structures and 3×3 for energies, which are extrapolated from a Gaussian smearing of 0.2 eV. Each energy had a search for lower electronic states. rev-vdW-DF2's also tested for a magnet, and the other methods have spin only where it found one. Wavenumbers are with the slab held still, so by the reduced mass the stretch of a bond to one of its atoms is too low, by up to about half where that atom is much the lighter. Reactants and products are each at their lowest found, and apart, from runs that aren't among those timed here. For a metal complex that any cycle doses, a whole silane, H2, O2, O3 and N2O, that is only among the forms in which it lands from the gas. Atoms count as bonded within 1.22 times the sum of their covalent radii plus 0.1 Å, and hollows of different stacking aren't told apart.", "search": "The learned potential PET-MAD began 36 scans and 80 guesses with the bonds half made, and refined the lowest, which it also tried at 24 other places. Another learned potential climbed from 32 copies of the lowest tops. DFT tried 4 of the lowest paths, and a lower one may exist. Moves between sites and conformers are taken to be faster than the step. One calculator jumped between all these structures, which is the likely cause of any warning on its trajectory's energy.", "known_errors": ["Against 15 barriers of small molecules on Ru, Rh, Ir and NiAl, derived from measurements (three are those of functionals that match molecular beams, one of them RPBE), the mean absolute error was 0.41 eV (46% of the mean size) in rev-vdW-DF2, 0.50 (55%) in r²SCAN+rVV10, 0.35 (39%) in optB88-vdW and 0.16 (18%) in RPBE. On average rev-vdW-DF2 put the 7 from the gas 0.56 eV (77%) too low, the 5 splittings on the surface 0.29 eV (31%) too low and the 3 recombinations 0.28 eV (22%) too high. In rev-vdW-DF2, 29 differences between them of over 0.2 eV (0.87 on average) were 58% off, and 86% had the right sign. So rev-vdW-DF2 missed our pass mark (0.2 eV and 25%, with differences under 50% off and 85% right in sign). RPBE met it. Trends between faces are barely tested. No measured case had a halogen, a precursor or a large ligand, or was on Mo or a silicide.", "A random 162 steps were searched again on PET-MAD alone, about three times as hard and from another seed. In rev-vdW-DF2 its top was over 0.1 eV lower (about 14% of a typical barrier) in 24, and that much higher in 11. Only 10 of the lower ones were converged saddles that lead to the products, and those were at most 0.5 eV lower.", "As a test of the program alone, VASP made r²SCAN+rVV10 single points on the same structures for 1099 steps of smaller fragments without spin. Its barriers differed from our DFT code's by a mean 0.004 eV (0.6% of their mean size), and by at most 0.03."], "outcome": "The top is a saddle that was converged on DFT's forces, with a negative curvature along its mode. DFT relaxations from its two sides gave the structures before and after it. Those could stop at 0.05 eV/Å, so either may be a shelf and no true minimum. The Si–H distance is already 2.02 Å in the minimum before this saddle, which is past what counts as a bond. ", "rates": {"about": "By transition-state theory, at kT/h over the highest in free energy of the top and the two sides, with no tunnelling, diffusion or count of equivalent paths. Where two fragments meet, a constant is per site, and is to be multiplied by both coverages. The adsorbate's atoms vibrate harmonically on a rigid slab, with imaginary modes and those under 50 cm⁻¹ raised to that, which understates the entropy of what is loosely bound.", "°C": [200, 300, 400], "backward": {"rev-vdW-DF2_zero_point_change_to_the_top_eV": -0.11, "rev-vdW-DF2_prefactor_over_the_top_at_300_°C_per_s": "4.0e+12", "log10_rate_constant_per_s": {"rev-vdW-DF2": [7.4, 8.3, 9.0], "r²SCAN+rVV10": [6.7, 7.7, 8.5], "optB88-vdW": [8.2, 9.0, 9.5], "RPBE": [7.0, 8.0, 8.7], "range": [1.5, 1.3, 1.0], "range_without_RPBE": [1.5, 1.3, 1.0]}}}, "in_rev-vdW-DF2": {"apart": {"F*": "F to 1 Si", "HF*": "no bond to the slab", "SiH3SiH2*": "Si to 1 Mo and 1 Si; Si to 2 Mo; H to 1 Mo"}, "along_the_path": {"before": {"eV_against_the_top_on_the_structures_mesh": -1.63, "parting_Si1–H4_Å": 2.02, "forming_H4–F9_Å": 2.31, "bonded": "Si to 2 Mo; H to 1 Mo; H to 1 Mo and 1 Si; F to 1 Si"}, "top": {"eV_against_the_top_on_the_structures_mesh": 0.0, "parting_Si1–H4_Å": 2.05, "forming_H4–F9_Å": 1.11, "bonded": "Si to 2 Mo; H to 1 Mo; F to 1 Si"}, "after": {"eV_against_the_top_on_the_structures_mesh": -0.6, "parting_Si1–H4_Å": 2.81, "forming_H4–F9_Å": 0.95, "bonded": "Si to 2 Mo; H to 1 Mo"}}, "at_the_top": {"bonds_to_the_slab_Å": {"Si1–Mo(s)": [2.54, 2.68], "H2–Mo(s)": [1.82], "F9–Si(s)": [2.01]}, "own_bonds_Å": {"Si1–H2": 1.63, "Si1–H3": 1.51, "Si1–Si5": 2.36, "Si5–H6": 1.5, "Si5–H7": 1.5, "Si5–H8": 1.5, "H4–F9": 1.11}, "bader_charge_e": -0.61, "bader_charges_e": {"Si1": 0.92, "H2": -0.55, "H3": -0.63, "H4": 0.41, "Si5": 1.94, "H6": -0.64, "H7": -0.66, "H8": -0.64, "F9": -0.75}, "work_function_eV": {"clean": 4.92, "with_it": 4.92}, "d_band_centre_of_the_bonded_atoms_when_clean_eV": -0.32, "largest_move_of_a_slab_atom_Å": 0.2, "wavenumbers_cm-1": "603i 39 60 84 97 116 169 230 246 317 424 477 485 514 630 687 724 838 906 908 1248 1361 1514 2054 2130 2144 2148", "structure_Å": "Si1 0.00 0.00 1.38; H2 1.25 0.97 0.98; H3 -0.75 1.00 2.22; H4 -1.82 -0.95 1.36; Si5 1.20 -1.34 2.89; H6 0.27 -1.77 3.98; H7 1.74 -2.57 2.21; H8 2.35 -0.59 3.50; F9 -2.76 -1.23 1.88; Mo(s) 1.06 1.08 -0.83; Mo(s) -0.86 -0.95 -0.82; Si(s) -3.22 -1.63 -0.03"}}, "notes": ["Si2H6* has no energy, as it relaxed to SiH3SiH2* + H*."], "run_times": ["a search for a fragment's poses with the learned potential PET-MAD (62 atoms): 416 s on 16 vCPUs (Intel Xeon).", "a search for a step's saddles with the learned potential PET-MAD (63 atoms): 3,212 s on 16 vCPUs (AMD EPYC).", "rev-vdW-DF2 search for a saddle and its ends in our DFT code, with the learned potential PET-MAD choosing the steps, 5 runs (63 atoms): 181 to 3,256 s each on 16 vCPUs (AMD EPYC, Intel Xeon).", "rev-vdW-DF2 relaxation of a slab in our DFT code (54 atoms): 20 s on 16 vCPUs (AMD EPYC).", "rev-vdW-DF2 single point on a slab in our DFT code, with a search for lower electronic states, 3 runs (54 to 63 atoms): 17 to 160 s each on 16 vCPUs (AMD EPYC, Intel Xeon).", "r²SCAN+rVV10 single point on a slab in our DFT code, with a search for lower electronic states, 2 runs (54 to 63 atoms): 51 to 188 s each on 16 vCPUs (AMD EPYC, Intel Xeon).", "optB88-vdW single point on a slab in our DFT code, with a search for lower electronic states, 2 runs (54 to 63 atoms): 41 to 94 s each on 16 vCPUs (Intel Xeon).", "RPBE single point on a slab in our DFT code, with a search for lower electronic states, 2 runs (54 to 63 atoms): 24 to 41 s each on 16 vCPUs (AMD EPYC, Intel Xeon).", "searches for saddles and their ends with a learned potential, and not DFT (63 atoms): 33 s on one shared H100.", "rev-vdW-DF2 force constants of an adsorbate by finite differences in our DFT code, 2 runs (63 atoms): 229 to 280 s each on 16 vCPUs (AMD EPYC)."]}